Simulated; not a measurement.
{"formula": "C10H18CuN6S2", "space_group": "P-1", "property": "relaxed structure and formation energy", "method": {"name": "r²SCAN+rVV10", "program": "dft", "known_error": "On molecular and organic crystals with hydrogen in our tests, none with a Hubbard U, it put 14 formation energies 0.1 eV per atom below their measured enthalpies, and made volumes 5% too small, on average. Its competing phases and elements may have used any of our builds. Put on one zero, their energies agreed within 0.13 meV per atom in nine of ten, but about one magnetic run in fifty ended in another state."}, "notes": ["The hull is built from a list of measured and predicted phases of these elements, in the same method. Most of those were relaxed by a learned potential and then loosely by DFT, which in a few left the potential's cell as it was.", "In our tests the cohesive energies of 22 transition metals missed by 0.4 eV per atom on average, and a compound carries its elements' errors in proportion.", "The formation energy leaves out zero-point energy, which matters with so much hydrogen.", "The cohesive energy is relative to free atoms, and not to free molecules.", "An organic compound can lie far above the hull and still keep, since its bonds change only over high barriers.", "The groups are judged by their atoms' distances, and leave out bonds to metals.", "A label such as C1 counts that element's sites, in the structure's order.", "The formation energy is relative to fcc Cu, graphite, N₂ molecules, H₂ molecules and orthorhombic S₈.", "Our list of phases has no other structure of this formula, so none was compared.", "Without a U, the gap in r²SCAN+rVV10 of a compound with moments on an open d shell can be several times too narrow.", "r²SCAN+rVV10 can choose the wrong magnetic order, or give one to a crystal that really has none."], "caution": "Some of these results are doubtful; see the notes after them.", "values": {"formation_energy_eV_per_atom": -0.05, "energy_above_hull_meV_per_atom": 211, "cohesive_energy_eV_per_atom": 4.33, "band_gap_eV": 1.15, "gap_is_direct": false, "least_direct_gap_eV": 1.26, "density_g_per_cm3": 1.72, "volume_Å3_per_atom": 9.13, "magnetic_order": "ferromagnetic", "kind_of_order_is_decided_in_this_method": false, "net_moment_μB_per_formula_unit": 1.0, "covalent_groups_of_non_metals_per_formula_unit": {"C10H18N6S2": 1}, "dimensions_of_bonding": 0, "is_polar": false, "nearest_neighbours_Å": {"C–H": 1.09, "C–N": 1.3, "C–S": 1.76, "Cu–N": 1.95}, "neighbours": {"Cu": "2 N at 1.95 and 1.96 Å (81° apart) and 2 S at 2.23 and 2.24 Å [CuN₂S₂ square, angles 81 to 108°]", "C1, C2, C4 and C9": "3 H at 1.09 to 1.10 Å and 1 N at 1.45 to 1.46 Å", "C3 and C5": "2 N at 1.33 to 1.35 Å (116° apart) and 1 S at 1.76 Å", "C6 and C8": "1 N at 1.30 Å and 2 C at 1.46 to 1.48 Å", "C7 and C10": "3 H at 1.09 to 1.10 Å and 1 C at 1.48 Å", "N1 and N5": "3 C at 1.35 to 1.46 Å", "N2 and N6": "1 C at 1.33 Å and 1 N at 1.34 Å (C–N–N 112°)", "N3 and N4": "1 C at 1.30 Å, 1 N at 1.34 Å (C–N–N 121 to 122°) and 1 Cu at 1.95 to 1.96 Å", "H1, H2, H3, H4, H5, H6, H7, H8, H9, H10, H11, H12, H13, H14, H15, H16, H17 and H18": "1 C at 1.09 to 1.10 Å", "S1 and S2": "1 C at 1.76 Å and 1 Cu at 2.23 to 2.24 Å (C–S–Cu 94 to 95°)"}, "lowest_mixture_of_other_formulas": [{"formula": "NH3", "space_group": "P2_13", "share_of_atoms": 0.324, "formation_energy_eV_per_atom": -0.365, "structure_is_from": "the Materials Project"}, {"formula": "(NH4)2S", "space_group": "Fm-3m", "share_of_atoms": 0.297, "formation_energy_eV_per_atom": -0.377, "structure_is_from": "OQMD"}, {"formula": "C", "share_of_atoms": 0.257}, {"formula": "C3H6N6", "space_group": "P2_1/c", "share_of_atoms": 0.068, "formation_energy_eV_per_atom": -0.23}, {"formula": "CuS", "space_group": "R-3m", "share_of_atoms": 0.054, "formation_energy_eV_per_atom": -0.291, "structure_is_from": "our own calculations"}], "energy_above_that_mixture_meV_per_atom": 211}, "structure": {"cell": {"a": 7.214, "b": 8.339, "c": 11.681, "alpha": 103.61, "beta": 98.27, "gamma": 88.81}, "sites": [["Cu", "2i", 0.2179, 0.4231, 0.1152], ["C", "2i", -0.0034, 0.9971, 0.7307], ["C", "2i", 0.1143, 0.216, 0.6476], ["C", "2i", 0.1332, 0.2583, 0.8602], ["C", "2i", 0.2657, 0.549, 0.5644], ["C", "2i", 0.3071, 0.5938, 0.3688], ["C", "2i", 0.3069, 0.6497, 0.9923], ["C", "2i", 0.318, 0.7355, 0.8956], ["C", "2i", 0.3542, 0.7319, 0.118], ["C", "2i", 0.3966, 0.8113, 0.5446], ["C", "2i", 0.4365, 0.901, 0.1553], ["N", "2i", 0.0838, 0.1581, 0.7517], ["N", "2i", 0.1997, 0.4063, 0.8618], ["N", "2i", 0.2507, 0.4969, 0.9727], ["N", "2i", 0.3183, 0.6448, 0.1916], ["N", "2i", 0.3327, 0.6433, 0.4886], ["N", "2i", 0.3511, 0.7031, 0.3103], ["H", "2i", 0.0153, 0.0336, 0.1851], ["H", "2i", 0.0484, 0.128, 0.5685], ["H", "2i", 0.053, 0.3373, 0.6508], ["H", "2i", 0.0804, 0.9027, 0.6802], ["H", "2i", 0.1435, 0.0033, 0.3201], ["H", "2i", 0.1277, 0.5909, 0.5875], ["H", "2i", 0.255, 0.4195, 0.5185], ["H", "2i", 0.2644, 0.2264, 0.6442], ["H", "2i", 0.2125, 0.683, 0.82], ["H", "2i", 0.295, 0.8673, 0.9263], ["H", "2i", 0.2931, 0.9014, 0.5226], ["H", "2i", 0.3338, 0.992, 0.1338], ["H", "2i", 0.3647, 0.563, 0.646], ["H", "2i", 0.4215, 0.8233, 0.6403], ["H", "2i", 0.4462, 0.0906, 0.8928], ["H", "2i", 0.456, 0.7193, 0.8653], ["H", "2i", 0.4838, 0.9312, 0.2506], ["H", "2i", 0.4732, 0.1621, 0.4851], ["S", "2i", 0.1112, 0.1879, 0.9883], ["S", "2i", 0.2216, 0.3924, 0.3005]], "relaxed_in": "r²SCAN+rVV10", "before_relaxation": {"source": "a measured one from the Crystallography Open Database", "space_group": "P-1", "cell": {"a": 7.379, "b": 8.502, "c": 11.942, "alpha": 104.28, "beta": 97.78, "gamma": 90.63}, "sites": [["Cu", "2i", 0.2108, 0.4238, 0.1149], ["C", "2i", 0.003, 0.9945, 0.7355], ["C", "2i", 0.1166, 0.2122, 0.6531], ["C", "2i", 0.133, 0.2583, 0.8628], ["C", "2i", 0.2655, 0.5467, 0.5573], ["C", "2i", 0.3006, 0.5954, 0.365], ["C", "2i", 0.3083, 0.6463, 0.9957], ["C", "2i", 0.3324, 0.7291, 0.9016], ["C", "2i", 0.3533, 0.7309, 0.1211], ["C", "2i", 0.4028, 0.805, 0.5412], ["C", "2i", 0.4329, 0.9002, 0.1596], ["N", "2i", 0.0849, 0.1565, 0.7556], ["N", "2i", 0.1963, 0.4055, 0.8644], ["N", "2i", 0.2454, 0.498, 0.9761], ["N", "2i", 0.3162, 0.6436, 0.1911], ["N", "2i", 0.3257, 0.6425, 0.4824], ["N", "2i", 0.3486, 0.7039, 0.3098], ["H", "2i", 0.0147, 0.0268, 0.1896], ["H", "2i", 0.0614, 0.1324, 0.5822], ["H", "2i", 0.0609, 0.317, 0.6561], ["H", "2i", 0.084, 0.9147, 0.6968], ["H", "2i", 0.1156, 0.014, 0.3142], ["H", "2i", 0.1537, 0.5905, 0.5864], ["H", "2i", 0.2407, 0.4335, 0.5126], ["H", "2i", 0.2485, 0.2245, 0.6523], ["H", "2i", 0.2541, 0.6733, 0.8294], ["H", "2i", 0.2983, 0.8424, 0.9253], ["H", "2i", 0.3157, 0.8856, 0.5252], ["H", "2i", 0.3435, 0.9741, 0.1354], ["H", "2i", 0.3617, 0.5514, 0.6234], ["H", "2i", 0.427, 0.8155, 0.6255], ["H", "2i", 0.4562, 0.0928, 0.8761], ["H", "2i", 0.4607, 0.7261, 0.8884], ["H", "2i", 0.4639, 0.9308, 0.2448], ["H", "2i", 0.4826, 0.1769, 0.4876], ["S", "2i", 0.1091, 0.1877, 0.9871], ["S", "2i", 0.2096, 0.3958, 0.2965]]}}, "measured": ["Measured at 150 K: a = 7.379 Å, b = 8.502 Å, c = 11.942 Å, α = 104.28°, β = 97.78° and γ = 90.63° (Blower et al., Dalton Transactions, 2003; COD 7013408). The relaxed volume is 6.0% smaller. In the measured cell, the relaxed fractional coordinates put every atom but H within 0.14 Å of its measured place, and every H within 0.34 Å. A measured place of H is often rough, above all where it was found with X-rays, which hardly see H and put it too near the atom that it is bonded to."], "notes_on_the_results": {"notes": ["DFT reaches this structure both by itself and after a learned potential has taken the relaxation's first steps. No distortion of lower symmetry was looked for, except any that an order of spins or orbitals brings, so the crystal may be unstable against one.", "Another state ties with parallel spins, which are shown by convention.", "The lowest orders that were compared lie within 1 meV per magnetic atom of each other, so in this method the crystal would order only below about 10 K, if at all, unless other pairs of spins couple more strongly.", "Its volume ends 6% smaller than in the measured structure from which it began. The calculation leaves out thermal and zero-point expansion.", "The strongest bonds, judged by their lengths, form separate CuC₁₀N₆H₁₈S₂ groups, and the shortest contact between those is H–H at 2.21 Å. Between atoms other than H it is C–S at 3.30 Å.", "The CuS in the mixture lies 8 meV per atom below a measured form, which is in space group P6_3/mmc (COD 9009723).", "The magnetic order is undecided, since the lowest states are too close to rank with confidence.", "The band gap runs from the top of the valence bands at the zone-boundary point k = (0.5, 0, 0) in the majority spin to the bottom of the conduction bands at a point near k = (−0.17, 0.4, 0.1) in the other. The least direct gap within one spin lies at a point near k = (−0.05, 0.42, 0.17). Here k is in the reciprocal axes of the conventional cell."]}, "run_times": {"relaxation_and_ground_state": ["The learned potential PET-MAD, first guess at the structure, which DFT may not use (74 atoms): 38 s on 4 vCPUs (Intel Xeon).", "r²SCAN+rVV10 single point, 23 runs: from 7 s (74 atoms, 12 k-points, spin-polarised, light settings) to 37 s (148 atoms, 9 k-points, spin-polarised, light settings) on 16 vCPUs, summing to 7.6 min.", "r²SCAN+rVV10 relaxation, 6 runs (spin-polarised): from 22 s (74 atoms, 12 k-points, 9 steps) to 3.5 min (148 atoms, 36 k-points, 2 steps) on 16 vCPUs, summing to 8.7 min.", "r²SCAN+rVV10 single point with band energies, 3 runs (74 atoms, 72 k-points, spin-polarised): from 94 s (bands at 61 k-points) to 2.3 min (bands at 30 k-points) on 16 vCPUs (Intel Xeon), summing to 6.0 min.", "Together these used 6.0 vCPU-hours."]}}